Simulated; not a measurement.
{"formula": "BiInSeS2", "space_group": "P2_1/m", "property": "one free layer's structure and bands, and the energy to peel it off the crystal", "method": {"name": "r²SCAN+rVV10, with HSE06 for the gap that is marked so", "program": "dft", "known_error": "In our tests its exfoliation energies lay within the wide scatter of measurements for three crystals and 35% under the one measurement for a fourth, the gaps of 11 monolayers were on average a fifth narrower than tunnelling spectra give on a substrate (which itself narrows them), and the ionisation energies of three dichalcogenides were within 0.15 eV of the usual values on a substrate, so that with the narrow gaps their affinities came out 0.4 to 0.6 eV too large, while wide-gap BN's ionisation energy was 1.5 eV too small. Those tests were all without HSE06."}, "notes": ["Energies are for each Å² that the layer has in the crystal.", "X lies along the layer's a, and Y along its b.", "The layer's other figures leave out spin–orbit coupling.", "The shortest contact between the crystal's layers is Se–S.", "The layer was relaxed with about 14 Å of vacuum between its images, keeping its symmetry, and wasn't tested for distortions or unstable vibrations. Its cell is converged to about 0.3% by its stress, with any steps made between relaxations in fixed cells.", "The space group and the ground state are the bulk crystal's, as are the sizes of the errors in the later notes, though their warnings about the method hold for the layer too.", "The remaining notes are on the crystal's structure and ground state.", "With spin–orbit coupling a gap in r²SCAN+rVV10 is usually too narrow, so it needn't be nearer the real one than the gap without."], "caution": "Some of these results are doubtful; see the notes after them.", "structure": {"free_layer": {"layer_group_in_its_standard_setting": "p2_1/m11", "cell": {"a": 5.499, "b": 8.073, "gamma": 90.0}, "columns": ["element", "x", "y", "height_Å"], "atoms": [["Bi", 0.75, 0.0671, -1.491], ["Bi", 0.25, 0.9329, 1.491], ["In", 0.75, 0.6346, -0.745], ["In", 0.25, 0.3654, 0.745], ["Se", 0.75, 0.791, -2.951], ["Se", 0.25, 0.209, 2.951], ["S", 0.25, 0.0948, -0.751], ["S", 0.25, 0.6265, -0.444], ["S", 0.75, 0.3735, 0.444], ["S", 0.75, 0.9052, 0.751]], "relaxed_in": "r²SCAN+rVV10"}, "bulk_crystal": {"cell": {"a": 6.403, "b": 5.333, "c": 7.867, "beta": 83.37}, "sites": [["Bi", "2e", 0.2504, 0.25, 0.0869], ["In", "2e", 0.1221, 0.25, 0.6382], ["Se", "2e", 0.4806, 0.25, 0.7508], ["S", "2e", 0.8935, 0.25, 0.933], ["S", "2e", 0.9365, 0.25, 0.3801]], "relaxed_in": "r²SCAN+rVV10", "starting_structure": "a calculated one from the Alexandria database"}}, "values": {"exfoliation_energy_meV_per_Å2": 38.8, "exfoliation_energy_meV_per_atom": 163, "exfoliation_energy_without_relaxing_the_layer_meV_per_Å2": 51.5, "layer_band_gap_eV": 1.7, "layer_gap_is_direct": null, "layer_least_direct_gap_eV": 1.78, "layer_least_direct_gap_at": "Γ", "layer_band_gap_hse06_eV": 2.28, "layer_band_gap_with_spin_orbit_eV": 1.49, "layer_ionisation_energy_eV": 5.89, "layer_electron_affinity_eV": 4.19, "layer_magnetic_order": "none", "layer_thickness_between_outermost_nuclei_Å": 5.9, "layer_strain_when_freed_percent": {"least": 2.6, "greatest": 3.1}, "layer_spacing_in_the_crystal_Å": 6.36, "shortest_contact_between_layers_Å": 3.15}, "ground_state": {"method": "r²SCAN+rVV10", "program": "dft", "energy_above_hull_meV_per_atom": 110, "magnetic_order": "none"}, "notes_on_the_results": {"notes": ["The layer's gap comes out indirect, with its valence top at Γ and its conduction bottom at Y, but by under 0.1 eV, too little for the method to settle.", "In HSE06, by the DFT code, at the same positions and without spin–orbit coupling, the layer's gap is 2.28 eV, direct or nearly so. The crystal's gap in HSE06 is 1.95 eV.", "In the DFT code's r²SCAN+rVV10, the layer's gap is 1.49 eV with spin–orbit coupling and 1.70 eV without.", "The remaining notes are on the crystal's structure and ground state.", "Spin–orbit coupling narrows the gap in r²SCAN+rVV10 little, if at all. In our tests on such compounds of Pb, Bi or Po, that gap was typically 20 to 30% narrower than HSE06's, which may itself be too wide."]}, "run_times": {"this_property": ["r²SCAN+rVV10 single point, 11 runs (10 atoms): from 12 s (75 k-points) to 19 s (15 k-points, cell with vacuum) on 4 vCPUs (AMD EPYC), summing to 2.6 min.", "r²SCAN+rVV10 relaxation in a fixed cell, 5 runs (10 atoms, 15 k-points, cell with vacuum): from 12 s to 16 s (both of those: 6 steps) on 16 vCPUs (AMD EPYC), summing to 67 s.", "r²SCAN+rVV10 single point with band energies, 5 runs (10 atoms, cell with vacuum): from 12 s (15 k-points, bands at 12 k-points) to 30 s (15 k-points, bands at 52 k-points) on 16 vCPUs (AMD EPYC), summing to 94 s.", "r²SCAN+rVV10 single point with band energies (10 atoms, 12 k-points, bands at 12 k-points, cell with vacuum): 25 s on 4 vCPUs (AMD EPYC).", "HSE06 single point with band energies (10 atoms, 12 k-points, bands at 4 k-points, cell with vacuum): 23 s on 32 vCPUs (AMD EPYC).", "HSE06 single point with band energies (10 atoms, 48 k-points, bands at 9 k-points): 21 s on 16 vCPUs (AMD EPYC).", "r²SCAN+rVV10+SOC single point with band energies, 2 runs (10 atoms, 8 k-points, cell with vacuum): 10 s (bands at 13 k-points) and 17 s (with a search for the band edges over many further k-points) on 16 vCPUs (AMD EPYC).", "Together these used 80 vCPU-minutes."]}}